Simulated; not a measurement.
{"formula": "BaNiGe3", "space_group": "I4mm", "property": "optical response and colour of a metal", "method": {"name": "r²SCAN", "program": "dft", "known_error": "In our tests on 21 metals, its reflectance near 633 nm missed the measured one by 4 percentage points in the median, but by 19 to 28 in copper, TiN and AuAl₂, and in an earlier test by 38 in VN."}, "notes": ["The spectrum is that of independent particles, without local fields or spin–orbit coupling. The free electrons' damping isn't calculated, but taken as 0.1 eV. The transitions between bands are smeared by 0.1 eV, and their lifetimes, which would smooth peaks and dips, are left out.", "A reflectance is a flat surface's at normal incidence, and the colour is that of its mirror reflection in daylight. They and ε are means over polarisations. The film is free-standing and has that mean ε, and the sunlight is AM1.5G. The sphere is far smaller than the wavelength, and a value for a range is a mean over photon energy. The dip is the lowest clear local minimum from 390 to 750 nm, and its place is only rough.", "The lowest plasmon is taken as the first energy at which ε₁ rises through zero with an ε₂ under 2, or under 5 if that zero is sharp. The strongest peak of energy loss can lie far higher. Over 8 eV ε₁ often grazes zero, so the plasmon can be many eV wide, and another zero could have counted. Its energy hasn't been tested against measurement."], "structure": {"cell": {"a": 4.47, "c": 10.144}, "sites": [["Ba", "2a", 0, 0, 0], ["Ni", "2a", 0, 0, 0.3473], ["Ge", "2a", 0, 0, 0.5929], ["Ge", "4b", 0, 0.5, 0.2506]], "relaxed_in": "r²SCAN", "starting_structure": "a calculated one, made by putting other elements into a structure from the Materials Project or the Crystallography Open Database and relaxing it with the learned potential PET-OMat"}, "values": {"unscreened_plasma_energy_of_free_electrons_eV": 4.58, "least_unscreened_plasma_energy_over_polarisations_eV": 3.75, "polarisation_of_plasmon_and_onset": "across c", "lowest_plasmon_eV": 12.91, "interband_onset_eV": null, "reflectance_percent": {"450 nm": 50, "550 nm": 54, "633 nm": 53, "650 nm": 53}, "permittivity_at_633_nm": {"ε1": 3.2, "ε2": 21}, "dip_in_reflectance": {"wavelength_nm": 460, "reflectance_percent": 49}, "interband_ε2": {"0.5 eV": 43, "0.75 eV": 38, "1 eV": 28, "1.25 eV": 17, "1.5 eV": 17, "2 eV": 21, "3 eV": 17, "5 eV": 9.4}, "colour_CIELAB": {"L*": 78, "a*": -1, "b*": 3, "C*": 3}, "sunlight_absorbed_by_an_opaque_piece_percent": 43, "daylight_through_a_10_nm_film_percent": 22, "width_of_hyperbolic_range_eV": 0.0, "absorption_of_a_small_sphere_in_water_um2_per_um3": {"400 to 700 nm": 14, "700 to 1350 nm": 5.8}, "mean_interband_ε2_from_800_to_2500_nm": 28}, "ground_state": {"method": "r²SCAN", "program": "dft", "energy_above_hull_meV_per_atom": 42, "magnetic_order": "none"}, "notes_on_the_results": {"notes": ["The free electrons' plasma energy is 4.58 eV (4.9 across c and 3.7 along c). The plasmon is given for light polarised across c, where the crystal conducts best. That polarisation's ε₁ first rises through zero at 2.67 eV, but with an ε₂ of 15 that is too damped to count as a plasmon. The lowest zero that is sharp, or has little loss, is the plasmon at 12.91 eV.", "For light polarised across c, the ε₂ of the transitions between bands is already over 1 at 0.3 eV, the lowest energy that is looked at, so no onset is given. A clear window, in which it stays under 1 just above the plasmon, is looked for only where the plasmon lies under 5 eV.", "At 633 nm, by axis, ε is −0.51 + 21i across c and 11 + 22i along c. Depending on the polarisation, it reflects 55% across c and 50% along c, a contrast of 4 points by the unrounded values.", "The absorption of a small sphere of it in water has no strong, clear peak between 0.5 and 5 eV, but rises to 57 μm² per μm³ by 5 eV. The sphere's plasmon needs ε₁ near −3.5 and a small ε₂.", "From 0.84 eV to 2.66 eV, ε₁ is negative for one polarisation and positive for another, and that is the widest of several such stretches. But to count as hyperbolic it has to be larger in size than ε₂ in both, and no such range is 0.05 eV wide. Within that stretch it comes nearest at 1.28 eV, where ε is −11 + 20i across c and 8.4 + 15i along c."]}, "run_times": {"this_property": ["r²SCAN single point with independent-particle optics (5 atoms, 600 k-points, 76 bands, k·p interpolation between the k-points): 75 s on 4 vCPUs (Intel Xeon)."]}}